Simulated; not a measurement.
{"formula": "HgCd3S4", "space_group": "P-43m", "property": "point defect", "of": {"defect": "Cr on Cd's site"}, "method": {"name": "HSE06 supercell at one k-point, with the atoms held where r²SCAN+rVV10 left them after a search in PBEsol, and corrected for its size", "program": "VASP 6.6.1, with our DFT code for the band gap and the permittivities, and pydefect 0.10.1 for the correction", "known_error": "Twelve levels of V to Ni in five semiconductors, none an oxide or halide, lay 0.2 eV too near the valence band on average and up to 0.75."}, "notes": ["Charges from +4 to −2 were calculated, in a supercell of 48 atoms whose images lie 10.2 Å apart. There, at one mean-value k-point, away from Γ, VASP relaxed 38 defect structures with PBEsol, and then, with r²SCAN+rVV10, the best at each charge that the defect held. A relaxation stops, often at its first step in the second functional, once it is predicted to gain under 4 meV more in the first or 8 meV in the second, and that gain is counted. One that runs out of steps may have up to 50 meV left. The size correction (after Kumagai and Oba) uses a static permittivity of 11.4.", "Only the nearest neighbours are listed, so longer bonds may be left out.", "The remaining notes are on the crystal's structure and ground state.", "Without spin–orbit coupling, a narrow gap in r²SCAN+rVV10 of a compound of Sb, Te, Hg or Tl can be too wide as well as too narrow."], "caution": "Some of these results are doubtful; see the notes after them.", "values": {"host_band_gap_eV": 1.66, "stable_charges": [2, 1, 0], "transition_levels": [{"charges": "+2/+1", "above_valence_band_eV": 0.04, "below_conduction_band_eV": 1.62}, {"charges": "+1/0", "above_valence_band_eV": 0.77, "below_conduction_band_eV": 0.89}]}, "structure": {"cell": {"a": 5.861}, "sites": [["Hg", "1a", 0, 0, 0], ["Cd", "3c", 0, 0.5, 0.5], ["S", "4e", 0.2518, 0.2518, 0.2518]], "relaxed_in": "r²SCAN+rVV10", "starting_structure": "a calculated one from the Alexandria database"}, "ground_state": {"method": "r²SCAN+rVV10", "program": "our DFT code", "energy_above_hull_meV_per_atom": 15, "magnetic_order": "none"}, "notes_on_the_results": {"notes": ["VASP then ran HSE06 on five of the defect's structures and on the perfect cell, with the atoms held. Those are the states that were stable in r²SCAN or might become so, with any other spin that lay lowest in PBEsol but that neither of the two could hold, and the hybrid hasn't tested any other charge. The valence-band top is the perfect cell's highest level, moved by r²SCAN's step from its k-point to the true top, and the gap of 1.7 eV is HSE06's by our DFT code. These values leave out spin–orbit coupling, which hardly changes the ground state's gap.", "As the Fermi level rises through the gap, the defect's charge goes from +2 to +1, then 0. (+2/+1) lies 0.04 eV above the valence-band top and 1.62 eV below the conduction-band bottom. (+1/0) lies 0.77 eV above the valence-band top and 0.89 eV below the conduction-band bottom. No negative state was found to be stable in the gap.", "Counting from the valence-band top, the study from r²SCAN+rVV10's energies, in the same gap, has (+2/+1) at 0.40 eV; (+1/0) at 1.05 eV.", "At a charge of +2, with two unpaired electrons and 85% of the atoms' spin on one Cr, it has 4 S at 2.23 Å, where Cd had 4 S at 2.53 Å. At a charge of +1, with three unpaired electrons and 91% of the atoms' spin on one Cr, it has 4 S at 2.31 Å, where Cd had 4 S at 2.53 Å. At a charge of 0, with four unpaired electrons and 94% of the atoms' spin on one Cr, it has 4 S at 2.38 Å, where Cd had 4 S at 2.53 Å.", "In HSE06 some of the charge is in a band at a charge of −2, so that state is left out.", "Where Cr has a partly filled d or f shell, its levels are less sure, since its structures and spins come from semilocal functionals, and a hybrid too can misplace such a shell. That near the valence-band top, and at so high a charge, (+2/+1) may not lie in the gap at all, given the error of the correction for the cell's size."]}, "run_times": {"this_property": ["Our DFT code, r²SCAN single point, 2 runs (8 atoms): 5 s (54 k-points) and 10 s (256 k-points) on 4 vCPUs (AMD EPYC).", "Our DFT code, r²SCAN single point with band energies, 3 runs (8 atoms): from 6 s (5×5×5 k-mesh, bands at 4 k-points) to 8 s (54 k-points, bands at 19 k-points) on 4 vCPUs (AMD EPYC), summing to 21 s.", "Our DFT code, HSE06 single point (8 atoms, 5×5×5 k-mesh): 24 s on 16 vCPUs (AMD EPYC).", "Our DFT code, r²SCAN DFPT Γ-point phonons, permittivity and Born charges with their ground state (8 atoms, 108 k-points, 500-point k-mesh for the density and further k-points of its own for the field's response): 48 s on 16 vCPUs (AMD EPYC).", "pydefect, finite-size charge corrections, 43 runs: 2 to 3 s each on 4 vCPUs, summing to 1.7 min.", "Its runs, timed or not, include those on the perfect crystal, and the semilocal search for the defect's structures."]}}